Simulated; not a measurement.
{"formula": "HfMn2", "space_group": "P6_3/mmc", "property": "relaxed structure and formation energy", "method": {"name": "r²SCAN", "program": "dft", "known_error": "On magnetic metals in our tests, it missed measured formation enthalpies by 0.08 eV per atom and volumes by 2% on average. Its competing phases and elements may have used one too. Put on one zero, their energies agreed within 0.13 meV per atom in nine of ten, but about one magnetic run in fifty ended in another state."}, "notes": ["A learned potential took the relaxation's first steps, and DFT finished it. No distortion of lower symmetry was looked for, except any that an order of spins or orbitals brings, so the crystal may be unstable against one.", "The values with spin–orbit coupling rest on a further run, with no atom moved and the spins started along c. All the others leave it out.", "The hull is built from a list of measured and predicted phases of these elements, in the same method. Most of those were relaxed by a learned potential and then loosely by DFT, which in a few left the potential's cell as it was.", "In our tests the cohesive energies of 22 transition metals missed by 0.4 eV per atom on average, and a compound carries its elements' errors in proportion.", "The states at the Fermi level are averaged over about 0.1 eV.", "A label such as Mn1 counts that element's sites, in the structure's order.", "The formation energy is relative to hcp Hf and antiferromagnetic δ-Mn (lower in r²SCAN than its usual form).", "A non-collinear magnetic order, of which none was calculated, may be lower.", "r²SCAN can give a metal moments that are too large, or that the real one lacks, and can choose the wrong order.", "r²SCAN's large moments on Mn made several metals' volumes over 5% too large in our tests."], "caution": "Some of these results are doubtful; see the notes after them.", "values": {"formation_energy_eV_per_atom": -0.192, "energy_above_hull_meV_per_atom": 0, "cohesive_energy_eV_per_atom": 4.46, "band_gap_eV": 0.0, "states_at_fermi_level_per_eV_per_atom": 0.49, "unenhanced_sommerfeld_coefficient_mJ_per_K2_per_mol_of_atoms": 1.16, "density_g_per_cm3": 10.08, "volume_Å3_per_atom": 15.84, "magnetic_order": "antiferromagnetic", "kind_of_order_is_decided_in_this_method": true, "net_moment_μB_per_formula_unit": 0.0, "formation_energy_with_spin_orbit_eV_per_atom": -0.195, "band_gap_with_spin_orbit_eV": 0.0, "states_at_fermi_level_with_spin_orbit_per_eV_per_atom": 0.49, "dimensions_of_bonding": 3, "is_polar": false, "nearest_neighbours_Å": {"Mn–Mn": 2.51, "Hf–Mn": 2.98}, "neighbours": {"Hf": "12 Mn (6 at 2.98, 3 at 3.00 and 3 at 3.03 Å) and 4 Hf (1 at 3.01 and 3 at 3.18 Å)", "Mn1": "6 Mn at 2.57 Å and 6 Hf at 3.03 Å [icosahedron]", "Mn2": "6 Mn (2 at 2.51, 2 at 2.57 and 2 at 2.64 Å) and 6 Hf (4 at 2.98 and 2 at 3.00 Å) [icosahedron]"}, "lowest_mixture_of_other_formulas": [{"formula": "Hf6Mn23", "space_group": "Fm-3m", "share_of_atoms": 0.569, "formation_energy_eV_per_atom": -0.099, "structure_is_by_analogy": true}, {"formula": "HfMn", "space_group": "Fd-3m", "share_of_atoms": 0.431, "formation_energy_eV_per_atom": -0.134, "structure_is_from": "the Materials Project"}], "energy_above_that_mixture_meV_per_atom": -77}, "measured": ["Measured at an unlisted temperature: a = 4.995 Å and c = 8.213 Å (Wernick and Haszko, Journal of Physics and Chemistry of Solids 18, 207, 1961; COD 1523075). The relaxed volume is 7.1% larger. In the measured cell, the relaxed fractional coordinates put every atom within 0.05 Å of its measured place.", "The measured enthalpy of formation is −0.21 ± 0.021 eV per atom, by direct synthesis calorimetry, taken here to be of the form with space group P6_3/mmc (Meschel et al., Calphad, 2009).", "A measured enthalpy of formation is usually for about 298 K, and from the elements in their standard states. It includes zero-point motion and the heat that the compound and its elements take up from 0 K, which a calculated formation energy leaves out.", "Measured: formation enthalpy -60.9 kJ/mol (powder, high-temperature direct synthesis calorimetry).", "Measured: formation enthalpy -60.9 kJ/mol, or -0.2104 eV/atom (powder, high-temperature direct synthesis calorimetry).", "Measured: formation enthalpy -0.2104 eV/atom (powder, high-temperature direct synthesis calorimetry).", "Measured: volume 14.79 Å³/atom (diffraction)."], "structure": {"cell": {"a": 5.154, "c": 8.262}, "sites": [["Hf", "4f", "1/3", "2/3", 0.0681], ["Mn", "2a", 0, 0, 0], ["Mn", "6h", 0.8289, 0.6578, 0.25]], "relaxed_in": "r²SCAN", "before_relaxation": {"source": "a measured one from the Crystallography Open Database", "space_group": "P6_3/mmc", "cell": {"a": 4.995, "c": 8.213}, "sites": [["Hf", "4f", "1/3", "2/3", 0.063], ["Mn", "2a", 0, 0, 0], ["Mn", "6h", 0.833, 0.666, 0.25]]}}, "notes_on_the_results": {"notes": ["Its volume ends 7% larger than in the measured structure from which it began, which is beyond the usual error.", "Another structure of this formula, one from the Materials Project in space group P6_3/mmc too but with its atoms arranged differently, lies 26 meV per atom above the crystal.", "In its magnetic order, a distortion strains the crystal by up to 1.3% and shifts atoms by up to 0.06 Å, which is averaged out in the structure that is given."]}, "run_times": {"relaxation_and_ground_state": ["r²SCAN single point, 4 runs (12 atoms, spin-polarised): from 23 s (75 k-points) to 57 s (320 k-points, light settings) on 4 vCPUs (AMD EPYC), summing to 2.6 min.", "r²SCAN single point, 2 runs (12 atoms, 320 k-points, spin-polarised, light settings): 75 s to 5.0 min each on 16 vCPUs (AMD EPYC).", "r²SCAN single point (24 atoms, 160 k-points, spin-polarised, light settings): 6.0 min on 32 vCPUs (AMD EPYC).", "r²SCAN relaxation, 9 runs (spin-polarised): from 12 s (12 atoms, 320 k-points, 6 steps) to 80 s (12 atoms, 320 k-points, 8 steps) on 16 vCPUs (AMD EPYC), summing to 5.8 min.", "r²SCAN single point, 8 runs (12 atoms, 320 k-points, light settings): from 14 s to 82 s (spin-polarised) on 4 vCPUs (AMD EPYC), summing to 4.0 min.", "r²SCAN single point, 28 runs (spin-polarised): from 10 s (12 atoms, 600 k-points) to 58 s (24 atoms, 160 k-points, light settings) on 16 vCPUs, summing to 12 min.", "r²SCAN single point with band energies (24 atoms, 224 k-points, bands at 135 k-points, spin-polarised): 96 s on 16 vCPUs (Intel Xeon).", "r²SCAN single point with density of states (24 atoms, 54 k-points, 432-point k-mesh for the density of states, spin-polarised): 75 s on 16 vCPUs (Intel Xeon).", "r²SCAN+SOC single point with density of states (24 atoms, 54 k-points, 432-point k-mesh for the density of states): 24 min on 16 vCPUs (Intel Xeon).", "Together these used 17 vCPU-hours."]}}